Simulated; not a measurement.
{"formula": "Al2W3O12", "space_group": "Pbcn", "property": "the optical frequencies, with the atoms that move in each", "method": {"name": "lattice dynamics at Γ, starting from the crystal as relaxed in PBE", "program": "our DFT code", "run_in": "PBE", "as_run": ["Our DFT code calculated the vibrations at Γ by perturbation theory in PBE, for the relaxed crystal."], "in_general": "The harmonic frequencies at the zone centre of the primitive cell are calculated in the ground state's own method and magnetic order, for a metal or an insulator. They leave out the longitudinal shift, anharmonicity and the rest of the zone, so they can't show that a crystal is stable. Against 15 or more crystals' measurements, r²SCAN's and HSE06's highest frequency was typically 2 or 3% off, more if soft. Our DFT code gives the force constants, or VASP the forces on displaced atoms, from which our own scripts take them. The scripts impose the crystal's symmetry and the acoustic sum rule, and find the modes."}, "notes": ["Our DFT code calculated the vibrations at Γ by perturbation theory in PBE, for the relaxed crystal."], "structure": {"cell": {"a": 12.839, "b": 9.177, "c": 9.262}, "sites": [["Al", "8d", 0.1183, 0.2502, 0.0327], ["W", "4c", 0, 0.5264, 0.25], ["W", "8d", 0.1443, 0.1071, 0.3847], ["O", "8d", 0.0228, 0.185, 0.435], ["O", "8d", 0.0689, 0.3618, 0.8746], ["O", "8d", 0.0915, 0.4136, 0.1573], ["O", "8d", 0.1396, 0.0852, 0.9123], ["O", "8d", 0.1644, 0.142, 0.1969], ["O", "8d", 0.2452, 0.1855, 0.4923]], "relaxed_in": "PBE", "starting_structure": "a calculated one from the Materials Project"}, "values": {"lowest_optical_vibration_at_Γ_in_cm⁻¹": 41, "highest_vibration_at_Γ_without_the_longitudinal_shift_in_cm⁻¹": 1020}, "notes_on_the_results": {"notes": ["Optical vibrations at Γ in cm⁻¹, each with the element that has the largest share of its kinetic energy: 41 (81% O), 55 (59% W), 55 (54% O), 57 (65% W), 63 (66% W), 68 (61% W), 69 (65% W), 69 (50% O), 72 (53% W), 75 (64% W), 75 (54% W), 78 (72% W), 88 (82% O), 88 (55% O), 89 (79% O), 90 (62% W), 90 (53% O), 90 (66% W), 91 (71% W), 97 (63% W), 99 (68% W), 101 (66% O), 105 (68% W), 106 (69% O), 109 (54% W), 109 (73% W), 114 (59% O), 117 (50% O), 118 (75% W), 120 (74% W), 123 (78% W), 125 (73% W), 125 (60% W), 126 (53% W), 128 (67% W), 129 (73% W), 130 (75% W), 145 (78% O), 149 (67% W), 153 (75% O), 154 (61% W), 155 (70% O), 155 (96% O), 156 (61% W), 157 (54% O), 169 (84% O), 175 (70% O), 188 (86% O), 188 (75% O), 188 (83% O), 192 (84% O), 200 (89% O), 201 (81% O), 207 (75% O), 208 (78% O), 214 (89% O), 217 (91% O), 217 (79% O), 219 (84% O), 221 (84% O), 227 (91% O), 229 (90% O), 236 (86% O), 239 (91% O), 242 (90% O), 256 (95% O), 256 (79% O), 264 (96% O), 264 (74% O), 264 (82% O), 266 (74% O), 271 (90% O), 273 (84% O), 273 (80% O), 278 (81% O), 279 (90% O), 280 (79% O), 284 (78% O), 284 (86% O), 285 (86% O), 287 (83% O), 289 (78% O), 289 (86% O), 289 (78% O), 292 (88% O), 293 (84% O), 296 (89% O), 300 (86% O), 301 (87% O), 302 (92% O), 307 (77% O), 307 (82% O), 310 (88% O), 312 (92% O), 319 (91% O), 321 (78% O), 321 (82% O), 322 (88% O), 328 (88% O), 331 (82% O), 332 (82% O), 332 (92% O), 333 (88% O), 336 (82% O), 336 (76% O), 341 (72% O), 343 (92% O), 344 (84% O), 347 (87% O), 349 (96% O), 351 (69% O), 352 (78% O), 354 (86% O), 355 (96% O), 359 (75% O), 361 (94% O), 361 (88% O), 368 (70% O), 372 (86% O), 372 (94% O), 374 (86% O), 374 (75% O), 374 (79% O), 378 (85% O), 379 (94% O), 379 (81% O), 381 (97% O), 385 (83% O), 390 (80% O), 397 (73% Al), 399 (59% Al), 401 (70% Al), 401 (68% Al), 406 (59% Al), 406 (70% Al), 406 (53% Al), 407 (66% Al), 408 (52% Al), 409 (63% Al), 412 (50% Al), 414 (61% Al), 415 (50% Al), 420 (49% Al), 428 (55% Al), 434 (56% Al), 443 (72% Al), 446 (53% Al), 446 (74% Al), 446 (66% Al), 450 (71% Al), 474 (70% Al), 486 (72% Al), 488 (72% Al), 811 (89% O), 814 (89% O), 815 (89% O), 817 (89% O), 817 (89% O), 822 (89% O), 824 (89% O), 825 (89% O), 826 (89% O), 827 (89% O), 834 (89% O), 857 (90% O), 860 (90% O), 863 (90% O), 864 (90% O), 867 (90% O), 870 (90% O), 871 (90% O), 872 (90% O), 874 (91% O), 875 (90% O), 878 (90% O), 878 (91% O), 879 (90% O), 879 (90% O), 885 (91% O), 886 (91% O), 886 (91% O), 886 (91% O), 960 (92% O), 964 (95% O), 968 (96% O), 981 (97% O), 985 (97% O), 995 (97% O), 995 (95% O), 997 (96% O), 999 (98% O), 1000 (98% O), 1004 (97% O), 1005 (98% O), 1005 (94% O), 1006 (92% O), 1013 (96% O), 1013 (97% O), 1017 (95% O), 1017 (98% O), 1020 (100% O). In a polar crystal these are the transverse frequencies.", "Each element's frequency in cm⁻¹, if one of its atoms moved in every primitive cell, all in step, with the other atoms held, as a root mean square over sites and directions: Al 393, W 311 and O 561. The root mean square of all the frequencies at Γ, with the three acoustic ones as zero, is 508 cm⁻¹."]}, "run_times": {"this_calculation": ["Our DFT code, PBE DFPT Γ-point phonons with their ground state (68 atoms, 8 k-points): 25 min on 16 vCPUs (AMD EPYC)."]}}